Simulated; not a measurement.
{"formula": "Li4Ca3Mn2N6", "space_group": "C2/m", "property": "effective masses", "method": {"name": "r²SCAN without spin–orbit coupling or phonons, as the bare bands' conductivity masses, averaged over each edge's carriers at 300 K", "program": "The DFT code and BoltzTraP2 26.3.1", "known_error": "We have no test on magnets or on bands as narrow as its holes', whose masses depend strongly on the functional, and whose real carriers often hop as small polarons."}, "notes": ["A carrier's mass is the harmonic mean over directions.", "The distance to the next band is the least at one k-point, among the states within 0.1 eV of the edge.", "The masses are averaged over magnetic domains.", "The moments are held in their order, which a real crystal may have lost at 300 K. Another order, even of nearly the same energy, can halve or double a heavy mass.", "The remaining notes are on the crystal's structure and ground state.", "r²SCAN can choose the wrong magnetic order, or give one to a crystal that really has none."], "caution": "Some of these results are doubtful; see the notes after them.", "values": {"electron_mass_mₑ": 1.1, "electron_masses_by_direction_mₑ": {"at 2° from [10−1]": 0.44, "along b": 4.2, "at 4° from [101]": 11}, "electron_density_of_states_mass_mₑ": 2.7, "effective_density_of_conduction_states_at_300_K_per_cm3": 1.1e+20, "distance_to_the_next_conduction_band_of_its_spin_eV": 0.31, "hole_mass_mₑ": 5.2, "hole_masses_by_direction_mₑ": {"at 2° from [10−1]": 2.9, "along b": 7.3, "at 3° from [101]": 10}, "hole_density_of_states_mass_mₑ": 8.9, "effective_density_of_valence_states_at_300_K_per_cm3": 6.7e+20, "distance_to_the_next_valence_band_of_its_spin_eV": 0.0}, "structure": {"cell": {"a": 5.855, "b": 9.729, "c": 5.982, "beta": 90.3}, "sites": [["Li", "8j", 0.1369, 0.3295, 0.872], ["Ca", "2a", 0, 0, 0], ["Ca", "4h", 0, 0.1782, 0.5], ["Mn", "4i", 0.3835, 0, 0.6626], ["N", "4i", 0.2884, 0, 0.3567], ["N", "8j", 0.2155, 0.3473, 0.2082]], "relaxed_in": "r²SCAN", "starting_structure": "a calculated one from the Open Quantum Materials Database"}, "ground_state": {"method": "r²SCAN", "program": "dft", "energy_above_hull_meV_per_atom": 35, "magnetic_order": "antiferromagnetic"}, "notes_on_the_results": {"notes": ["The gap of these bands, 0.41 eV, is well under HSE06's, 1.21, but HSE06 can overstate the gaps of such compounds, so either may be the nearer.", "The real crystal may be a metal, without these band edges.", "The magnetic cell is twice as large as the crystal's primitive cell. That folds the bands, so the next band can be the same one, brought from another wavevector.", "The remaining notes are on the crystal's structure and ground state.", "Without a U, the gap in r²SCAN of a compound with moments on an open d shell can be several times too narrow."]}, "run_times": {"this_property": ["r²SCAN single point with band energies, 6 runs (30 atoms, 120 k-points, spin-polarised): from 38 s (bands at 1 k-point) to 3.7 min (bands at 320 k-points) on 16 vCPUs, summing to 12 min.", "BoltzTraP2, band interpolation and Boltzmann transport (30 atoms, 12 bands, 621 irreducible k-points): 9 s on 4 vCPUs (AMD EPYC).", "Together these used 3.2 vCPU-hours."]}}